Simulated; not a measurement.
{"formula": "NiPtO2", "space_group": "R-3m", "property": "Bader charges", "method": {"name": "r²SCAN+U (U = 2.4 eV on Ni), with Bader's analysis of the density", "program": "our DFT code", "known_error": "In our tests on over 100 crystals, our DFT code's and VASP's mean charges of an element differed by 0.01 e in the median, and by about 0.3 e at most, in perchlorates, where our DFT code's match a calculation with all the electrons."}, "notes": ["A Bader charge is not an oxidation state: in a salt it's usually smaller, and in an alloy it also counts how the atoms share the space.", "Our own script averages the atoms' charges, and gives any maximum of the density on a bond between two like atoms of a non-metal or metalloid to those atoms.", "Electrons between the atoms, as in an electride, count as an atom's unless the density has a maximum there.", "The values leave out spin–orbit coupling.", "The remaining notes are on the crystal's structure and ground state.", "r²SCAN+U can choose the wrong magnetic order, or give one to a crystal that really has none."], "caution": "The crystal's structure or ground state is in some doubt; see the notes after the results.", "structure": {"cell": {"a": 2.886, "c": 18.018}, "sites": [["Ni", "3a", 0, 0, 0], ["Pt", "3b", 0, 0, 0.5], ["O", "6c", 0, 0, 0.3918]], "relaxed_in": "r²SCAN+U (U = 2.4 eV on Ni)", "starting_structure": "a calculated one from the Materials Project"}, "values": {"mean_charges_e": {"Ni": 1.39, "Pt": 0.62, "O": -1.01}, "mean_basin_volumes_Å3": {"Ni": 7.5, "Pt": 16.6, "O": 9.6}}, "ground_state": {"method": "r²SCAN+U", "program": "our DFT code", "energy_above_hull_meV_per_atom": 2, "magnetic_order": "ferromagnetic"}, "notes_on_the_results": {"notes": ["The remaining notes are on the crystal's structure and ground state.", "The crystal comes out as a metal with its U, which suits insulators: a U favours moments, and an order of charges or orbitals that would open a gap can be missed."]}, "run_times": {"this_property": ["Our DFT code, r²SCAN+U single point with Bader charges (4 atoms, 5,776 k-points, spin-polarised): 25 s on 16 vCPUs (AMD EPYC)."]}}